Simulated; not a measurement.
{"film": "amorphous In–Ga–Zn oxide (In:Ga:Zn = 10:1:1)", "defect": "one added H", "method": "Plane-wave PAW DFT in VASP 6.6.1, with the potentials In_d, Ga_d_GW, Zn, O and H, at 450 eV, in a periodic amorphous cell of about 72 metal atoms, made self-consistent at the one k-point (¼, ¼, ¼). Each run begins with a rough one in PBEsol, which in a charged cell gives a BRMIX warning, as it starts from neutral atoms. Every run is a single point at a structure that r²SCAN relaxed in our DFT code, in a cell that a learned potential had quenched. A defect's structure is a minimum from a search about one site. It needn't be the lowest there, nor its charge the stable one. The cell has one defect for about 100 O, and a uniform background cancels any charge. Its O are matched to the perfect film's by the least movement, which also names any vacant site, and a distance from the defect is from the nearest of that site and its H. r²SCAN and LAK are meta-GGAs, and HSE06 is a screened hybrid. A quadrupole coupling, as NMR sees it, is C_Q = eQV_zz/h, where V_zz is the largest principal value in size of the electric field gradient at the nucleus, with the atoms at rest and no spin. η is that tensor's asymmetry, from 0 to 1, and near 1 the sign of C_Q means little. Q is 2.85783 for ²H, −25.58 for ¹⁷O, 772 for ¹¹⁵In, 107 for ⁷¹Ga and 122 for ⁶⁷Zn, in mb (Pyykkö, Mol. Phys. 116, 1328, 2018), the last good to 8%. The cores are frozen, so their polarisation is left out. The atoms described are any H, any hydroxyl's O, the nearest metal to any H on metal and, where electrons are trapped, the nearby metal or pair of metals whose spheres gain most s electrons in r²SCAN. Beside an H, those must also match the metals that hold the electrons in our DFT code. If that leaves no O or no metal, the most changed one is added, which is that within 4 Å whose 1s level the defect moves most, up or down. In, Ga and Zn count as bonded to O within 2.65, 2.35 and 2.5 Å, and to H within 2.45, 2.2 and 2.25, and H to O within 1.3.", "film's_making": "The film is modelled by 7 cubic, periodic and stoichiometric cells of 177 atoms, with no surface and no hydrogen of their own. A learned potential cooled each from a melt, at 30 K/ps from 1,900 to 700 K, at no pressure. Most compositions were cooled more slowly, but those like this one then tend to crystallise. 1 more of this film's cells was dropped for beginning to crystallise. r²SCAN relaxed the cells to zero pressure, though a cube keeps a shear stress of about 1 GPa, and aged them: it put a vacancy (neutral, and +2) or a proton at each O, or a hydride beside each metal atom, relaxed, undid that and relaxed again, and kept any form that was over 0.04 eV lower with no O–O or metal–metal bond. A wider search can still find lower ones. A sputtered or ALD film isn't made so, and its structure may differ.", "known_errors": "Against PySCF's r²SCAN with all electrons in 11 small molecules, the gradients at In, Ga and Zn were on average 10 to 12% too small with the usual potentials, and 2 to 4% with semicore ones, which free the next s and p shells. With either they were about 4% too small at O, and 3% too large at H. In four cells of amorphous InGaZnO₄, semicore potentials raised In's by 10%, Ga's by 9% and Zn's by 4%. No value here is corrected for that. In five defects' cells with the usual potentials, a cutoff of 600 eV or four k-points moved an element's in r²SCAN by under 1% on average. No larger cell was tried, and no second code has repeated a film.", "lab_check": "Against seven measured couplings of Zn, Ga and O in crystalline oxides and hydroxides, r²SCAN's median miss was 20%, which misses our bar of 15%, LAK's 20% and HSE06's 18%. r²SCAN's were 20 to 26% too small at three Ga, 43% at the one Zn, and up to 17% too large at three O. With semicore potentials, which we tried afterwards, its median miss was 18%. We found none at In or H, or in a film.", "series": "Quadrupole couplings: added H atoms in amorphous In–Ga–Zn oxide (In:Ga:Zn = 10:1:1)", "cell": {"name": "cell 4, site 170", "atoms_with_no_defect": "In60 Ga6 Zn6 O105", "side_Å": 13.36, "film's_density_g/cm³": 6.57}, "charge": "−1", "hydrogen_is": "a hydroxyl", "atoms_within_4_Å_of_the_defect_or_described_below,_by_their_numbers_in_this_cell,_xyz_in_Å": "H 177: 0.00 0.00 0.00; O 124: 0.06 0.98 0.05; O 168: 0.19 -1.82 -0.03; In 5: -1.12 1.54 1.67; O 127: -0.86 -0.52 2.48; O 161: 0.12 0.59 -2.76; In 57: 1.92 1.95 0.76; In 43: 2.23 -1.73 0.34; Ga 60: 1.80 0.41 -2.17; O 159: 2.47 -0.05 1.51; Zn 67: -0.48 -2.33 1.72; O 143: -2.75 1.67 -0.48; In 32: -0.92 -2.82 -1.49; In 42: -2.80 -0.05 -1.78; O 145: 2.53 -1.28 -1.79; O 78: 0.88 1.76 2.74; O 154: 2.73 1.63 -1.17; In 13: 1.15 -0.31 3.32; O 163: 1.36 -2.26 2.49; O 170: 1.04 3.76 0.22", "about_this_form": ["In r²SCAN this form's highest filled level lies over the conduction edge or within 0.3 eV of it, so in a larger cell the band may take its electrons.", "Its H is bonded as at charge +1, and metals nearby trap the two further electrons. Except in Ga-rich films with no In, such forms nearly always lie over their site's form at +1 in HSE06, even with the Fermi level at the conduction edge.", "The film doesn't go back once this defect is undone, so its changes include a lasting rearrangement."], "nuclei": [{"nucleus": "²H of atom 177", "is": "a hydroxyl's H", "neighbours_(and_how_many_O_each_metal_has)": "nearest O at 0.983 and 1.83 Å; its O has In at 2.08 Å (5 O), In at 2.21 Å (6 O)", "C_Q_MHz": {"r²SCAN": 0.238, "LAK": 0.236, "HSE06": 0.239}, "η": {"r²SCAN": 0.07, "LAK": 0.07, "HSE06": 0.07}}, {"nucleus": "¹⁷O of atom 124", "is": "a hydroxyl's O", "neighbours_(and_how_many_O_each_metal_has)": "In at 2.08 Å (5 O), In at 2.21 Å (6 O); H at 0.983 Å", "from_the_defect_Å": 0.98, "in_the_perfect_film": "Ga at 1.80 Å (4 O), In at 2.16 Å (6 O), In at 2.22 Å (6 O)", "moved_from_there_Å": 2.74, "in_the_perfect_film_in_r²SCAN": {"C_Q_MHz": 3.38, "η": 0.96}, "C_Q_MHz": {"r²SCAN": -5.88, "LAK": -6.1, "HSE06": 5.93}, "η": {"r²SCAN": 0.98, "LAK": 0.88, "HSE06": 0.99}}, {"nucleus": "¹¹⁵In of atom 42", "is": "a metal with a share of the trapped electrons", "neighbours": "O at 2.16, 2.23, 2.33 and 2.55 Å; nearest metal In at 3.20 Å", "from_the_defect_Å": 3.32, "in_the_perfect_film": "O at 1.99, 2.13, 2.15, 2.21 and 2.26 Å; nearest metal In at 3.18 Å", "moved_from_there_Å": 0.33, "s_electrons_gained_in_r²SCAN": 0.19, "in_the_perfect_film_in_r²SCAN": {"C_Q_MHz": -262, "η": 0.12}, "C_Q_MHz": {"r²SCAN": -289, "LAK": -306, "HSE06": -311}, "η": {"r²SCAN": 0.53, "LAK": 0.5, "HSE06": 0.51}}], "other_atoms_within_4_Å": {"columns": "the atom (and its neighbours), its distance from the defect in Å, C_Q in MHz in the perfect film in r²SCAN, the same here in r²SCAN, LAK and HSE06, and η here in r²SCAN", "rows": ["O 168 (In2Zn) 1.83 4.57 -3.56 -3.29 -3.79 0.85", "In 5 (5 O, was 6 O) 2.53 236 -278 -273 -292 0.99", "O 127 (In3Zn) 2.68 -1.87 2.25 2.05 2.41 0.03", "O 161 (In2Ga, was In3) 2.83 4.32 4.35 4.15 4.52 0.67", "In 57 (6 O, was 5 O) 2.84 273 -98 -98 -103 0.82", "In 43 (5 O) 2.85 237 256 254 271 0.48", "Ga 60 (4 O) 2.85 18.9 -21.6 -21.7 -22.6 0.95", "O 159 (In4) 2.90 2.84 -2.68 -2.48 -2.84 0.51", "Zn 67 (4 O) 2.93 -16.7 -16.9 -17.3 -17.7 0.73", "O 143 (In3, was In4) 3.26 1.23 2.32 2.08 2.44 0.61", "In 32 (5 O, was 6 O) 3.32 -169 176 170 181 0.19", "O 145 (In2GaZn) 3.35 2.01 1.99 1.82 2.13 0.44", "O 78 (In4) 3.37 2.96 3.08 2.99 3.16 0.64", "O 154 (In2Ga) 3.38 5.41 4.88 4.53 5.15 0.26", "In 13 (6 O) 3.53 -141 -105 -104 -111 0.46", "O 163 (In3Zn) 3.63 1.97 2.19 1.98 2.35 0.34", "O 170 (In3) 3.90 3.75 4.58 4.07 4.98 0.15"]}, "run_times": ["r²SCAN ground state, with core levels and field gradients, in VASP, 2 runs (177 to 178 atoms): 661 to 662 s each on 16 vCPUs (AMD EPYC, Intel Xeon).", "LAK ground state, with core levels and field gradients, in VASP (178 atoms): 1,181 s on 16 vCPUs (AMD EPYC).", "HSE06 ground state, with core levels and field gradients, in VASP (178 atoms): 2,436 s on 16 vCPUs (AMD EPYC)."]}